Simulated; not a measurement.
{"material": "monolayer MoS₂ on Sb(0001)", "family": "contacts to monolayer semiconductors", "design": {"channel": "MoS2", "contact": "Sb", "face": null}, "system": "monolayer MoS₂ on Sb(0001)", "channel": "MoS₂", "contact": "Sb", "contact_structure": "arsenic type", "contact_face": "(0001)", "method": "One unstrained sheet on a slab of the contact, relaxed in r²SCAN+rVV10 by our DFT code, with 0.1 eV of Gaussian smearing, from a structure that the learned potential PET-MAD had chosen and relaxed. The free sheet's HSE06 band edges, with spin–orbit shifts from r²SCAN in VASP, are placed by the electrostatic potential at the sheet's innermost atoms. The values are the cells' weighted mean.", "check_against_measurements": {"summary": "Against published spectra of 18 monolayers on clean conductors (such as those of Bruix et al.), hole barriers were 0.20 eV off (root mean square, and 0.64 at worst), and the change from one channel to another 0.13 eV off, while three monolayer transistors' electron barriers (Xing et al. and Liu et al.) were 0.16 to 0.63 eV under the calculated ones. The change from one contact to another is much less sure: in those spectra it was 0.23 eV off, no better than predicting no change (0.20), and in devices, mostly of thicker flakes that were calculated as one sheet, it was 0.34 eV off against 0.42, a gain that rests on one laboratory's series, with only 5 of 14 large calculated changes measured at half their size or more. One more measured contact gave no result, as its relaxation didn't settle. A later comparison, with one spectrum each of MoSSe, WSSe, PtTe₂, phosphorene, arsenene and PbI₂ (such as that of Sakano et al.), was worse: their hole barriers were 0.38 eV off (0.73 for phosphorene), and a change of channel 0.41 eV, against 0.73 for predicting none. Beyond those, only the dichalcogenides of Mo and W, PtSe₂, InSe and GaSe were compared. The other properties, the metallic compounds and most of the other contacts weren't.", "properties": {"electron barrier": {"bar": "missed, with an error of 0.23 eV in a change of contact in spectra, against 0.20 for predicting no change, though it met the bar in devices and, over all the spectra, for a change of channel", "least_change_taken_as_resolved": "0.45 eV"}, "hole barrier": {"bar": "missed, with an error of 0.23 eV in a change of contact in spectra, against 0.20 for predicting no change, though it met the bar in devices and, over all the spectra, for a change of channel", "least_change_taken_as_resolved": "0.45 eV"}}, "failed": {"a barrier's change between two contacts, against spectra": "an error in a change of 0.23 eV, against a bar of 0.40 and 0.20 for predicting no change, though it beat that against devices"}}, "limits": "This is an ideal, clean and static contact to an undoped sheet, unlike a metal that is evaporated straight onto one. The free sheet's edges are moved rigidly, which leaves out the contact's screening of the gap and the mixing of their states. Barriers read from transistors can be far lower. Only Fe, Co and Ni have spin, and no charge density wave is looked for. The sheet can shift one thin slab's work function by up to about 0.3 eV.", "definitions": "The electron barrier is the sheet's conduction edge less the Fermi level, and the hole barrier the Fermi level less its valence edge. The spacing is between the two facing planes of atoms. The work of separation parts the two without letting either relax.", "free_sheet": {"lattice_A": [3.172, 3.172], "ionisation_energy_eV": 6.305, "electron_affinity_eV": 4.228}, "values": {"electron_barrier_eV": 0.201, "hole_barrier_eV": 1.877, "work_function_of_slab_underside_eV": 4.228, "vacuum_level_change_on_adding_sheet_eV": 0.203, "rigid_work_of_separation_J_per_m2": 0.267, "spacing_between_outer_planes_A": 3.394}, "cells": [{"contact_thickness": "6 planes", "contact_strains": [-0.001, -0.001], "area_A2": 113.3, "weight": 0.5, "values": {"electron_barrier_eV": 0.197, "hole_barrier_eV": 1.881, "work_function_of_slab_underside_eV": 4.214, "vacuum_level_change_on_adding_sheet_eV": 0.212, "rigid_work_of_separation_J_per_m2": 0.268, "spacing_between_outer_planes_A": 3.382}, "largest_force_eV_per_A": 0.011, "structure_from_learned_potential": {"cell_A": [[-3.172, 10.989, 0.0], [-7.931, -8.242, 0.0], [0.0, 0.0, 29.72]], "symbols": ["Mo", "S", "S", "Mo", "S", "S", "Mo", "S", "S", "Mo", "S", "S", "Mo", "S", "S", "Mo", "S", "S", "Mo", "S", "S", "Mo", "S", "S", "Mo", "S", "S", "Mo", "S", "S", "Mo", "S", "S", "Mo", "S", "S", "Mo", "S", "S", "Sb", "Sb", "Sb", "Sb", "Sb", "Sb", "Sb", "Sb", "Sb", "Sb", "Sb", "Sb", "Sb", "Sb", "Sb", "Sb", "Sb", "Sb", "Sb", "Sb", "Sb", "Sb", "Sb", "Sb", "Sb", "Sb", "Sb", "Sb", "Sb", "Sb", "Sb", "Sb", "Sb", "Sb", "Sb", "Sb", "Sb", "Sb", "Sb", "Sb", "Sb", "Sb"], "positions_A": [[-8.958, 3.449, 21.164], [-8.96, 5.298, 22.694], [-8.957, 5.261, 19.583], [-10.546, 6.197, 21.123], [-10.546, 8.027, 22.682], [-10.556, 8.035, 19.57], [-12.138, 8.945, 21.136], [-12.135, 10.765, 22.717], [-12.142, 10.794, 19.617], [-7.374, 6.196, 21.123], [-7.379, 8.029, 22.679], [-7.373, 8.031, 19.567], [-8.965, 8.944, 21.122], [-8.951, 10.768, 22.692], [-8.982, 10.782, 19.58], [-10.55, 11.689, 21.161], [-10.536, 13.527, 22.713], [-10.562, 13.511, 19.61], [-5.79, 8.947, 21.128], [-5.796, 10.778, 22.686], [-5.777, 10.779, 19.574], [-7.377, 11.69, 21.121], [-7.369, 13.523, 22.675], [-7.384, 13.519, 19.562], [-8.962, 14.436, 21.13], [-8.963, 16.272, 22.681], [-8.963, 16.266, 19.568], [-2.62, 8.946, 21.17], [-2.625, 10.786, 22.72], [-2.601, 10.77, 19.621], [-4.201, 11.694, 21.139], [-4.208, 13.534, 22.679], [-4.191, 13.515, 19.567], [-5.79, 14.44, 21.111], [-5.796, 16.264, 22.678], [-5.788, 16.286, 19.565], [-7.378, 17.189, 21.125], [-7.392, 19.011, 22.699], [-7.359, 19.036, 19.59], [-0.027, 0.007, 16.25], [-2.497, 3.529, 16.253], [-4.3, -0.393, 16.263], [-6.125, -4.31, 16.265], [-4.997, 7.044, 16.263], [-6.783, 3.156, 16.253], [-8.6, -0.813, 16.256], [-6.568, 0.652, 14.754], [-9.066, 4.189, 14.755], [-2.949, 8.492, 14.763], [-4.752, 4.58, 14.727], [-8.383, -3.287, 14.732], [-2.281, 1.048, 14.729], [-4.081, -2.88, 14.748], [-8.837, 1.701, 12.406], [-8.157, -5.756, 12.406], [-2.039, -1.439, 12.406], [-7.024, 5.625, 12.406], [-2.719, 6.018, 12.406], [-4.532, 2.093, 12.406], [-6.345, -1.832, 12.406], [-4.305, -0.392, 10.899], [-6.798, 3.14, 10.899], [-8.61, -0.785, 10.899], [-2.492, 3.532, 10.899], [-6.118, -4.317, 10.899], [-11.103, 2.747, 10.899], [-4.985, 7.064, 10.899], [-6.571, 0.654, 8.506], [-9.064, 4.186, 8.506], [-2.946, 8.504, 8.506], [-4.758, 4.579, 8.506], [-8.384, -3.271, 8.506], [-2.266, 1.047, 8.506], [-4.079, -2.878, 8.506], [-2.039, -1.439, 7.0], [-4.532, 2.093, 7.0], [-6.345, -1.832, 7.0], [-8.157, -5.756, 7.0], [-7.024, 5.625, 7.0], [-8.837, 1.701, 7.0], [-2.719, 6.018, 7.0]]}, "structure_after_dft": {"cell_A": [[-3.172, 10.989, 0.0], [-7.931, -8.242, 0.0], [0.0, 0.0, 29.72]], "symbols": ["Mo", "S", "S", "Mo", "S", "S", "Mo", "S", "S", "Mo", "S", "S", "Mo", "S", "S", "Mo", "S", "S", "Mo", "S", "S", "Mo", "S", "S", "Mo", "S", "S", "Mo", "S", "S", "Mo", "S", "S", "Mo", "S", "S", "Mo", "S", "S", "Sb", "Sb", "Sb", "Sb", "Sb", "Sb", "Sb", "Sb", "Sb", "Sb", "Sb", "Sb", "Sb", "Sb", "Sb", "Sb", "Sb", "Sb", "Sb", "Sb", "Sb", "Sb", "Sb", "Sb", "Sb", "Sb", "Sb", "Sb", "Sb", "Sb", "Sb", "Sb", "Sb", "Sb", "Sb", "Sb", "Sb", "Sb", "Sb", "Sb", "Sb", "Sb"], "positions_A": [[-8.959, 3.45, 21.186], [-8.96, 5.304, 22.705], [-8.96, 5.256, 19.593], [-10.546, 6.199, 21.133], [-10.543, 8.027, 22.691], [-10.557, 8.036, 19.576], [-12.137, 8.947, 21.151], [-12.132, 10.762, 22.738], [-12.144, 10.798, 19.636], [-7.375, 6.197, 21.13], [-7.378, 8.028, 22.684], [-7.373, 8.031, 19.567], [-8.963, 8.945, 21.13], [-8.944, 10.766, 22.702], [-8.984, 10.786, 19.589], [-10.549, 11.69, 21.182], [-10.531, 13.529, 22.73], [-10.568, 13.51, 19.626], [-5.789, 8.947, 21.137], [-5.796, 10.778, 22.694], [-5.775, 10.779, 19.58], [-7.375, 11.691, 21.129], [-7.367, 13.523, 22.681], [-7.385, 13.521, 19.565], [-8.962, 14.437, 21.142], [-8.963, 16.273, 22.688], [-8.963, 16.265, 19.573], [-2.619, 8.947, 21.196], [-2.627, 10.789, 22.741], [-2.599, 10.766, 19.64], [-4.2, 11.694, 21.154], [-4.208, 13.537, 22.688], [-4.193, 13.513, 19.573], [-5.789, 14.44, 21.119], [-5.797, 16.262, 22.687], [-5.787, 16.286, 19.572], [-7.378, 17.189, 21.136], [-7.396, 19.008, 22.713], [-7.354, 19.037, 19.603], [-0.026, 0.015, 16.196], [-2.496, 3.53, 16.21], [-4.296, -0.389, 16.219], [-6.122, -4.305, 16.223], [-4.994, 7.047, 16.218], [-6.772, 3.158, 16.202], [-8.598, -0.811, 16.198], [-6.563, 0.654, 14.7], [-9.059, 4.195, 14.706], [-2.951, 8.498, 14.709], [-4.746, 4.584, 14.672], [-8.384, -3.288, 14.68], [-2.282, 1.056, 14.674], [-4.08, -2.876, 14.701], [-8.837, 1.701, 12.376], [-8.157, -5.756, 12.376], [-2.039, -1.439, 12.376], [-7.024, 5.625, 12.376], [-2.719, 6.018, 12.376], [-4.532, 2.093, 12.376], [-6.345, -1.832, 12.376], [-4.305, -0.392, 10.878], [-6.798, 3.14, 10.878], [-8.61, -0.785, 10.878], [-2.492, 3.532, 10.878], [-6.118, -4.317, 10.878], [-11.103, 2.747, 10.878], [-4.985, 7.064, 10.878], [-6.571, 0.654, 8.556], [-9.064, 4.186, 8.556], [-2.946, 8.504, 8.556], [-4.758, 4.579, 8.556], [-8.384, -3.271, 8.556], [-2.266, 1.047, 8.556], [-4.079, -2.878, 8.556], [-2.039, -1.439, 7.044], [-4.532, 2.093, 7.044], [-6.345, -1.832, 7.044], [-8.157, -5.756, 7.044], [-7.024, 5.625, 7.044], [-8.837, 1.701, 7.044], [-2.719, 6.018, 7.044]]}}, {"contact_thickness": "8 planes", "contact_strains": [-0.001, -0.001], "area_A2": 113.3, "weight": 0.5, "values": {"electron_barrier_eV": 0.205, "hole_barrier_eV": 1.873, "work_function_of_slab_underside_eV": 4.242, "vacuum_level_change_on_adding_sheet_eV": 0.193, "rigid_work_of_separation_J_per_m2": 0.265, "spacing_between_outer_planes_A": 3.406}, "largest_force_eV_per_A": 0.02, "structure_from_learned_potential": {"cell_A": [[-3.172, 10.989, 0.0], [-7.931, -8.242, 0.0], [0.0, 0.0, 33.625]], "symbols": ["Mo", "S", "S", "Mo", "S", "S", "Mo", "S", "S", "Mo", "S", "S", "Mo", "S", "S", "Mo", "S", "S", "Mo", "S", "S", "Mo", "S", "S", "Mo", "S", "S", "Mo", "S", "S", "Mo", "S", "S", "Mo", "S", "S", "Mo", "S", "S", "Sb", "Sb", "Sb", "Sb", "Sb", "Sb", "Sb", "Sb", "Sb", "Sb", "Sb", "Sb", "Sb", "Sb", "Sb", "Sb", "Sb", "Sb", "Sb", "Sb", "Sb", "Sb", "Sb", "Sb", "Sb", "Sb", "Sb", "Sb", "Sb", "Sb", "Sb", "Sb", "Sb", "Sb", "Sb", "Sb", "Sb", "Sb", "Sb", "Sb", "Sb", "Sb", "Sb", "Sb", "Sb", "Sb", "Sb", "Sb", "Sb", "Sb", "Sb", "Sb", "Sb", "Sb", "Sb", "Sb"], "positions_A": [[-13.6, -3.48, 25.058], [-13.584, -1.645, 26.615], [-13.614, -1.654, 23.511], [-15.18, -0.731, 25.071], [-15.182, 1.118, 26.601], [-15.179, 1.08, 23.492], [-16.767, 2.017, 25.03], [-16.768, 3.85, 26.583], [-16.774, 3.85, 23.471], [-12.012, -0.733, 25.033], [-12.01, 1.103, 26.584], [-12.015, 1.096, 23.471], [-13.596, 2.016, 25.028], [-13.601, 3.85, 26.581], [-13.593, 3.849, 23.469], [-15.185, 4.764, 25.022], [-15.173, 6.588, 26.591], [-15.2, 6.603, 23.479], [-10.426, 2.019, 25.024], [-10.44, 3.84, 26.599], [-10.41, 3.867, 23.49], [-12.011, 4.767, 25.031], [-12.019, 6.596, 26.59], [-11.996, 6.601, 23.479], [-13.598, 7.511, 25.024], [-13.591, 9.343, 26.578], [-13.604, 9.34, 23.465], [-7.255, 2.018, 25.033], [-7.252, 3.837, 26.614], [-7.261, 3.868, 23.511], [-8.841, 4.765, 25.07], [-8.846, 6.602, 26.625], [-8.824, 6.593, 23.528], [-10.423, 7.514, 25.048], [-10.43, 9.355, 26.586], [-10.41, 9.332, 23.474], [-12.01, 10.259, 25.014], [-12.016, 12.086, 26.578], [-12.009, 12.102, 23.465], [-0.011, -0.016, 20.16], [-2.496, 3.533, 20.162], [-4.313, -0.379, 20.164], [-6.143, -4.314, 20.153], [-4.968, 7.076, 20.151], [-6.789, 3.116, 20.159], [-8.618, -0.785, 20.154], [-6.573, 0.642, 18.63], [-9.066, 4.176, 18.655], [-2.942, 8.506, 18.623], [-4.76, 4.575, 18.646], [-8.4, -3.27, 18.632], [-2.269, 1.047, 18.644], [-4.081, -2.875, 18.656], [-8.837, 1.701, 16.316], [-8.157, -5.756, 16.316], [-2.039, -1.439, 16.316], [-7.024, 5.625, 16.316], [-2.719, 6.018, 16.316], [-4.532, 2.093, 16.316], [-6.345, -1.832, 16.316], [-4.305, -0.392, 14.812], [-6.798, 3.14, 14.812], [-8.61, -0.785, 14.812], [-2.492, 3.532, 14.812], [-6.118, -4.317, 14.812], [-11.103, 2.747, 14.812], [-4.985, 7.064, 14.812], [-6.571, 0.654, 12.391], [-9.064, 4.186, 12.391], [-2.946, 8.504, 12.391], [-4.758, 4.579, 12.391], [-8.384, -3.271, 12.391], [-2.266, 1.047, 12.391], [-4.079, -2.878, 12.391], [-2.039, -1.439, 10.886], [-4.532, 2.093, 10.886], [-6.345, -1.832, 10.886], [-8.157, -5.756, 10.886], [-7.024, 5.625, 10.886], [-8.837, 1.701, 10.886], [-2.719, 6.018, 10.886], [-4.305, -0.392, 8.509], [-6.798, 3.14, 8.509], [-8.61, -0.785, 8.509], [-2.492, 3.532, 8.509], [-6.118, -4.317, 8.509], [-11.103, 2.747, 8.509], [-4.985, 7.064, 8.509], [-2.946, 8.504, 7.0], [-2.266, 1.047, 7.0], [-4.079, -2.878, 7.0], [-9.064, 4.186, 7.0], [-4.758, 4.579, 7.0], [-6.571, 0.654, 7.0], [-8.384, -3.271, 7.0]]}, "structure_after_dft": {"cell_A": [[-3.172, 10.989, 0.0], [-7.931, -8.242, 0.0], [0.0, 0.0, 33.625]], "symbols": ["Mo", "S", "S", "Mo", "S", "S", "Mo", "S", "S", "Mo", "S", "S", "Mo", "S", "S", "Mo", "S", "S", "Mo", "S", "S", "Mo", "S", "S", "Mo", "S", "S", "Mo", "S", "S", "Mo", "S", "S", "Mo", "S", "S", "Mo", "S", "S", "Sb", "Sb", "Sb", "Sb", "Sb", "Sb", "Sb", "Sb", "Sb", "Sb", "Sb", "Sb", "Sb", "Sb", "Sb", "Sb", "Sb", "Sb", "Sb", "Sb", "Sb", "Sb", "Sb", "Sb", "Sb", "Sb", "Sb", "Sb", "Sb", "Sb", "Sb", "Sb", "Sb", "Sb", "Sb", "Sb", "Sb", "Sb", "Sb", "Sb", "Sb", "Sb", "Sb", "Sb", "Sb", "Sb", "Sb", "Sb", "Sb", "Sb", "Sb", "Sb", "Sb", "Sb", "Sb", "Sb"], "positions_A": [[-13.599, -3.479, 25.063], [-13.58, -1.644, 26.618], [-13.619, -1.654, 23.514], [-15.181, -0.729, 25.08], [-15.18, 1.124, 26.6], [-15.182, 1.076, 23.49], [-16.767, 2.019, 25.028], [-16.766, 3.852, 26.578], [-16.776, 3.851, 23.463], [-12.012, -0.732, 25.032], [-12.01, 1.104, 26.578], [-12.014, 1.096, 23.464], [-13.597, 2.018, 25.023], [-13.601, 3.851, 26.574], [-13.594, 3.849, 23.457], [-15.184, 4.766, 25.016], [-15.168, 6.587, 26.587], [-15.202, 6.606, 23.473], [-10.426, 2.02, 25.022], [-10.444, 3.838, 26.599], [-10.407, 3.868, 23.488], [-12.011, 4.767, 25.027], [-12.02, 6.597, 26.586], [-11.995, 6.601, 23.473], [-13.597, 7.512, 25.019], [-13.588, 9.344, 26.571], [-13.605, 9.342, 23.456], [-7.254, 2.02, 25.032], [-7.25, 3.834, 26.618], [-7.264, 3.871, 23.514], [-8.841, 4.767, 25.079], [-8.848, 6.604, 26.632], [-8.823, 6.592, 23.533], [-10.423, 7.515, 25.049], [-10.43, 9.359, 26.582], [-10.413, 9.332, 23.469], [-12.01, 10.26, 25.01], [-12.016, 12.085, 26.573], [-12.01, 12.102, 23.457], [-0.004, -0.017, 20.081], [-2.489, 3.533, 20.087], [-4.309, -0.375, 20.086], [-6.14, -4.309, 20.06], [-4.956, 7.078, 20.067], [-6.787, 3.116, 20.069], [-8.618, -0.78, 20.076], [-6.572, 0.641, 18.545], [-9.066, 4.178, 18.567], [-2.934, 8.509, 18.533], [-4.753, 4.577, 18.563], [-8.401, -3.261, 18.546], [-2.264, 1.05, 18.564], [-4.073, -2.868, 18.572], [-8.837, 1.701, 16.245], [-8.157, -5.756, 16.245], [-2.039, -1.439, 16.245], [-7.024, 5.625, 16.245], [-2.719, 6.018, 16.245], [-4.532, 2.093, 16.245], [-6.345, -1.832, 16.245], [-4.305, -0.392, 14.74], [-6.798, 3.14, 14.74], [-8.61, -0.785, 14.74], [-2.492, 3.532, 14.74], [-6.118, -4.317, 14.74], [-11.103, 2.747, 14.74], [-4.985, 7.064, 14.74], [-6.571, 0.654, 12.441], [-9.064, 4.186, 12.441], [-2.946, 8.504, 12.441], [-4.758, 4.579, 12.441], [-8.384, -3.271, 12.441], [-2.266, 1.047, 12.441], [-4.079, -2.878, 12.441], [-2.039, -1.439, 10.938], [-4.532, 2.093, 10.938], [-6.345, -1.832, 10.938], [-8.157, -5.756, 10.938], [-7.024, 5.625, 10.938], [-8.837, 1.701, 10.938], [-2.719, 6.018, 10.938], [-4.305, -0.392, 8.626], [-6.798, 3.14, 8.626], [-8.61, -0.785, 8.626], [-2.492, 3.532, 8.626], [-6.118, -4.317, 8.626], [-11.103, 2.747, 8.626], [-4.985, 7.064, 8.626], [-2.946, 8.504, 7.113], [-2.266, 1.047, 7.113], [-4.079, -2.878, 7.113], [-9.064, 4.186, 7.113], [-4.758, 4.579, 7.113], [-6.571, 0.654, 7.113], [-8.384, -3.271, 7.113]]}}], "notes_on_the_results": {"notes": ["in the slab's own method the sheet's conduction edge lies at +0.03 eV from the Fermi level, so with 0.1 eV of smearing electrons enter that band and hold the Fermi level there; the electron barrier then mostly shows how far the two methods' edges differ"]}, "run_times": ["starting structure from the learned potential PET-MAD, 2 runs (81 to 95 atoms): 32 to 36 s each on 16 vCPUs (Intel Xeon).", "r²SCAN+rVV10 relaxation in our DFT code, 2 runs (81 to 95 atoms): 339 to 492 s each on 16 vCPUs (AMD EPYC).", "r²SCAN+rVV10 single point in our DFT code (81 atoms): 340 s on 60 vCPUs (AMD EPYC).", "r²SCAN+rVV10 single points on the whole and its two parts in our DFT code (81 atoms): 390 s on 16 vCPUs (AMD EPYC).", "r²SCAN+rVV10 single point in our DFT code (95 atoms): 154 s on 60 vCPUs (AMD EPYC).", "r²SCAN+rVV10 single points on the whole and its two parts in our DFT code (95 atoms): 155 s on 16 vCPUs (AMD EPYC)."]}